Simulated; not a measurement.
{"formula": "KSr2InBr6", "space_group": "R3", "property": "effective masses", "method": {"name": "r²SCAN+rVV10 without spin–orbit coupling or phonons, as the bare bands' conductivity masses, averaged over each edge's carriers at 300 K", "program": "The DFT code and BoltzTraP2 26.3.1", "known_error": "We have no test on bands as narrow as its holes', whose masses depend strongly on the functional, and whose real carriers often hop as small polarons, while in our tests the electrons' masses of 12 semiconductors were 8% off HSE06's."}, "notes": ["A carrier's mass is the harmonic mean over directions.", "The distance to the next band is the least at one k-point, among the states within 0.1 eV of the edge.", "Spin–orbit coupling on its heavy atoms can change the masses markedly.", "Coordinates of k are in the reciprocal axes of the conventional cell.", "The remaining notes are on the crystal's structure and ground state.", "The gap of a halide in r²SCAN+rVV10 is typically 25 to 35% too narrow, by our tests."], "values": {"electron_mass_mₑ": 0.96, "electron_masses_by_direction_mₑ": {"in the ab plane": 1.2, "along c": 0.7}, "electron_density_of_states_mass_mₑ": 0.95, "effective_density_of_conduction_states_at_300_K_per_cm3": 2.3e+19, "conduction_bottom_at": "zone-boundary point k = (0, 0, 1.5)", "distance_to_the_next_conduction_band_eV": 0.89, "hole_mass_mₑ": 4.8, "hole_masses_by_direction_mₑ": {"in the ab plane": 7.8, "along c": 2.7}, "hole_density_of_states_mass_mₑ": 5.1, "effective_density_of_valence_states_at_300_K_per_cm3": 2.9e+20, "valence_top_at": "zone-boundary point k = (0, 0, 1.5)", "distance_to_the_next_valence_band_eV": 1.27}, "structure": {"cell": {"a": 8.076, "c": 20.028}, "sites": [["K", "3a", 0, 0, 0], ["Sr", "3a", 0, 0, 0.2152], ["Sr", "3a", 0, 0, 0.7138], ["In", "3a", 0, 0, 0.4992], ["Br", "9b", 0.0614, 0.3593, 0.2833], ["Br", "9b", 0.0676, 0.7143, 0.7863]], "relaxed_in": "r²SCAN+rVV10", "starting_structure": "a calculated one from the Alexandria database"}, "ground_state": {"method": "r²SCAN+rVV10", "program": "dft", "energy_above_hull_meV_per_atom": 69, "magnetic_order": "none"}, "run_times": {"this_property": ["r²SCAN+rVV10 single point with band energies (10 atoms, 3×3×3 k-mesh, bands at 23 k-points): 16 s on 4 vCPUs (Intel Xeon).", "r²SCAN+rVV10 single point with band energies, 4 runs (10 atoms, 3×3×3 k-mesh): from 7 s (bands at 83 k-points) to 19 s (bands at 320 k-points) on 16 vCPUs (AMD EPYC), summing to 53 s.", "BoltzTraP2, band interpolation and Boltzmann transport (10 atoms, 2 bands, 255 irreducible k-points): 3 s on 4 vCPUs (AMD EPYC).", "Together these used 15 vCPU-minutes."]}}